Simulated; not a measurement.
{"material": "Fm-3m NbN(100) on Pm-3m ScAl₃(100)", "family": "joints between two conductors", "design": {"substrate": "ScAl3", "film": "NbN", "fit": 1}, "method": "One abrupt interface between two stoichiometric slabs in vacuum, at 0 K, with the film strained to the substrate. Indices are on the axes of each space group's standard setting. Each crystal was relaxed beforehand in r²SCAN+rVV10 in VASP. The learned potential PET-MAD ranked its faces and endings, and with D3 chose the arrangement, and but for magnetic metals and some other magnets set the film's thinning and inner displacements and each slab's far face, which DFT holds as they are. r²SCAN+rVV10 in our DFT code (PAW, 480 eV, dipole correction) relaxed up to 6 Å on each side of the interface, and the same atoms of each slab alone, for up to three pairs of endings. The values are those of the pair with the highest work of separation less the cost of its two cuts, which is the potential's less what the bare slabs gain in DFT.", "check_against_measurements": {"summary": "The works were compared with published values for 30 pairs. The 6 pairs of solid elements, whose values rest on estimated surface energies, were 0.27 J/m² off (root mean square), but the 24 of a metal on a carbide, nitride or boride, mostly measured as liquid drops and then raised by 28% (the median by which the solid metals' calculated surface energies exceed their liquids' measured surface tensions), were 1.3 J/m² too high on average, and their differences hardly beat predicting none (1.15 against 1.26 J/m²). The work functions of 41 faces, nearly all of elements, were 0.31 eV off, and 0.11 eV too low on average. Works between other compounds, and the distance, are unchecked. About a fifth of the library was added after this comparison: most of its magnets, ordered alloys and semimetals, every crystal of over 24 atoms, and those with Pr, Nd or a noble gas.", "properties": {"work of separation": {"bar": "missed, with an error in a change of 1.18 J/m², against a bar of 0.45 and 1.44 for predicting no change", "least_change_taken_as_resolved": "1.45 J/m²"}, "contact potential": {"bar": "missed, with an error in a change of 0.41 eV, against a bar of 0.30 and 0.82 for predicting no change", "least_change_taken_as_resolved": "0.45 eV"}}}, "warnings": ["Nothing tests how far the two crystals would react in time, or whether this interface could be grown. Other faces, endings or oxygen contents can give very different values."], "substrate": {"formula": "ScAl3", "space_group": "Pm-3m", "lattice_lengths_A": [4.079, 4.079, 4.079], "face": "(100)", "cells_in_the_ending": 1, "outer_planes_before_relaxing": "ScAl, Al₂ at 2.0 Å", "on_the_relaxed_bare_face": "each element's outermost atom lies at a depth of 0.0 Å for Sc and 0.1 Å for Al", "bare_work_function_eV": 3.77}, "film": {"formula": "NbN", "space_group": "Fm-3m", "lattice_lengths_A": [4.404, 4.404, 4.404], "face": "(100)", "cells_in_the_ending": 1, "outer_planes_before_relaxing": "NbN, NbN at 2.2 Å", "on_the_relaxed_bare_face": "each element's outermost atom lies at a depth of 0.0 Å for N and 0.4 Å for Nb", "note": "The lattice lengths are the unstrained crystal's, and the bare levels the strained film's.", "bare_work_function_eV": 3.22}, "fit": "9 cells of NbN(100) on 5 of ScAl₃(100), with [01-1] along [012], in 83.2 Å² and 168 atoms; the film is strained by −2.4% and −2.4% in the plane and +1.1% along its normal", "values": {"work_of_separation_J_per_m2": 1.77, "shortest_distance_across_A": 2.21, "contact_potential_eV": -0.55}, "standard_errors": {}, "definitions": {"work_of_separation_J_per_m2": "The energy to part the interface into two relaxed slabs, with the film still strained.", "shortest_distance_across_A": "The shortest distance between an atom of the substrate and one of the film.", "contact_potential_eV": "The film's work function less the substrate's, on the bare faces that join."}, "search": ["the learned potential PET-MAD, with D3's dispersion, relaxed 32 placings of 2 pairs of endings, and has a work of separation of 1.83 J/m² for this one", "ScAl₃ ends, before relaxing and in one cell of its face, in ScAl, Al₂ at 2.0 Å", "NbN ends, before relaxing and in one cell of its face, in NbN, NbN at 2.2 Å"], "other_endings": ["in the same DFT with ScAl₃ ending in Al₂, ScAl at 2.0 Å, which ranks 0.09 J/m² behind: contact potential −1.23 eV and work of separation 1.68 J/m², with a bare work function of 4.44 eV for ScAl₃ and N–Al nearest across (its joined cell's furthest atom, of N, moved 0.45 Å)"], "bonding": "shortest distance across 2.21 Å (N–Sc, the film's atom first); contacts within 1.17 times their covalent radii and 0.7 Å of both atoms' shortest: N–Sc 6.0 per nm² at 2.21–2.34 Å, Nb–Sc 4.8 per nm² at 2.86–2.87 Å, Nb–Al 10.8 per nm² at 2.88–3.00 Å", "structure": {"cell_A": [[4.079, 8.159, 0.0], [-8.159, 4.079, 0.0], [0.0, 0.0, 38.4]], "symbols": "Al Al Sc Al Al Al Sc Al Al Al Sc Al Al Al Sc Al Al Al Sc Al Al Al Sc Al Al Al Sc Al Al Al Sc Al Al Al Sc Al Al Al Sc Al Al Al Sc Al Al Al Sc Al Al Al Sc Al Al Al Sc Al Al Al Sc Al Nb N Nb N Nb N Nb N Nb N Nb N Nb N Nb N Nb N Nb N Nb N Nb N Nb N Nb N Nb N Nb N Nb N Nb N Nb N Nb N Nb N Nb N Nb N Nb N Nb N Nb N Nb N Nb N Nb N Nb N Nb N Nb N Nb N Nb N Nb N Nb N Nb N Nb N Nb N Nb N Nb N Nb N Nb N Nb N Nb N Nb N Nb N Nb N Nb N Nb N Nb N Nb N Nb N Nb N", "substrate_atoms": 60, "positions_from_the_learned_potential_A": [[-4.08, 6.12, 7.21], [-2.04, 4.08, 7.21], [-4.08, 4.08, 9.31], [-2.04, 6.12, 9.25], [-4.08, 6.12, 11.34], [-2.04, 4.08, 11.34], [-4.09, 4.06, 13.35], [-2.02, 6.11, 13.38], [-3.97, 6.02, 15.35], [-2.04, 4.09, 15.48], [-4.53, 4.01, 17.55], [-1.9, 5.78, 17.6], [-4.08, 10.2, 7.21], [-2.04, 8.16, 7.21], [-4.08, 8.16, 9.31], [-2.04, 10.2, 9.25], [-4.08, 10.2, 11.34], [-2.04, 8.16, 11.34], [-4.05, 8.15, 13.35], [-2.05, 10.18, 13.38], [-4.09, 10.2, 15.48], [-2.07, 8.14, 15.47], [-4.03, 7.69, 17.56], [-2.39, 10.08, 17.58], [0.0, 2.04, 7.21], [-6.12, 4.08, 7.21], [4.08, 8.16, 9.31], [-6.12, 6.12, 9.25], [-0.0, 2.04, 11.34], [-6.12, 4.08, 11.34], [4.05, 8.17, 13.35], [-6.12, 6.12, 13.42], [-0.11, 2.13, 15.35], [-6.22, 3.97, 15.35], [-0.07, 0.47, 17.54], [-6.12, 6.11, 16.87], [0.0, 6.12, 7.21], [2.04, 4.08, 7.21], [-0.0, 4.08, 9.31], [2.04, 6.12, 9.25], [-0.0, 6.12, 11.34], [-6.12, 8.16, 11.34], [0.01, 4.11, 13.36], [2.05, 6.14, 13.38], [0.02, 6.09, 15.47], [-6.02, 8.26, 15.35], [0.49, 4.13, 17.55], [2.36, 6.26, 17.57], [0.0, 10.2, 7.21], [2.04, 8.16, 7.21], [-0.0, 8.16, 9.31], [-2.04, 2.04, 9.25], [-0.0, 10.2, 11.34], [2.04, 8.16, 11.34], [-0.0, 8.16, 13.44], [-2.06, 2.05, 13.38], [-4.1, 2.07, 15.46], [2.06, 8.18, 15.46], [-0.02, 8.17, 17.48], [-2.16, 2.36, 17.55], [-2.76, 9.51, 30.89], [-4.8, 8.83, 31.19], [-4.8, 8.84, 28.96], [-2.76, 9.51, 28.74], [-2.77, 9.51, 26.56], [-4.81, 8.83, 26.56], [-4.84, 8.93, 24.46], [-2.75, 9.45, 24.18], [-2.76, 9.49, 21.92], [-4.82, 8.88, 22.22], [-4.95, 8.95, 19.96], [-2.81, 9.47, 19.57], [-5.48, 4.07, 30.89], [-3.44, 11.55, 31.19], [-3.44, 11.56, 28.96], [-5.48, 4.08, 28.74], [-5.49, 4.07, 26.56], [-3.45, 11.55, 26.56], [-3.4, 11.5, 24.46], [-5.47, 4.14, 24.21], [-5.47, 4.11, 21.93], [-3.41, 11.54, 22.22], [-3.3, 11.47, 19.96], [-5.36, 4.13, 19.73], [-4.12, 6.79, 30.89], [-6.16, 6.11, 31.19], [-6.16, 6.12, 28.96], [-4.12, 6.79, 28.74], [-4.13, 6.79, 26.56], [-6.17, 6.11, 26.56], [-6.17, 6.17, 24.45], [-4.16, 6.89, 24.21], [-4.13, 6.85, 21.93], [-6.17, 6.15, 22.1], [-6.15, 6.12, 19.58], [-4.16, 6.95, 19.74], [-0.04, 8.15, 30.89], [-2.08, 7.47, 31.19], [-2.08, 7.48, 28.96], [-0.04, 8.15, 28.74], [-0.05, 8.15, 26.56], [-2.09, 7.47, 26.56], [-2.06, 7.41, 24.45], [-0.05, 8.2, 24.2], [-0.05, 8.19, 21.92], [-2.06, 7.44, 22.2], [-2.07, 7.5, 19.92], [-0.03, 8.18, 19.68], [-2.76, 2.71, 30.89], [-0.72, 10.19, 31.19], [-0.72, 10.2, 28.96], [-2.76, 2.72, 28.74], [-2.77, 2.71, 26.56], [-0.73, 10.19, 26.56], [-0.75, 10.24, 24.45], [-2.81, 2.8, 24.18], [-2.78, 2.78, 21.91], [-0.73, 10.22, 22.2], [-0.73, 10.22, 19.92], [-2.84, 2.8, 19.54], [-1.4, 5.43, 30.89], [-3.44, 4.75, 31.19], [-3.44, 4.76, 28.96], [-1.4, 5.44, 28.74], [-1.41, 5.43, 26.56], [-3.45, 4.75, 26.56], [-3.43, 4.86, 24.46], [-1.35, 5.38, 24.19], [-1.38, 5.4, 21.92], [-3.45, 4.82, 22.22], [-3.35, 4.93, 19.96], [-1.34, 5.41, 19.61], [2.68, 6.79, 30.89], [0.64, 6.11, 31.19], [0.64, 6.12, 28.96], [2.68, 6.79, 28.74], [2.67, 6.79, 26.56], [0.63, 6.11, 26.56], [0.66, 6.17, 24.45], [2.67, 6.89, 24.18], [2.69, 6.85, 21.91], [0.64, 6.16, 22.2], [0.65, 6.14, 19.92], [2.73, 6.89, 19.58], [-0.04, 1.35, 30.89], [2.0, 8.83, 31.19], [2.0, 8.84, 28.96], [-0.04, 1.36, 28.74], [-0.05, 1.35, 26.56], [1.99, 8.83, 26.56], [1.99, 8.93, 24.45], [-0.01, 1.3, 24.2], [-0.04, 1.32, 21.93], [1.98, 8.89, 22.2], [2.0, 8.88, 19.92], [0.01, 1.26, 19.73], [1.32, 4.07, 30.89], [-0.72, 3.39, 31.19], [-0.72, 3.4, 28.96], [1.32, 4.08, 28.74], [1.31, 4.07, 26.56], [-0.73, 3.39, 26.56], [-0.72, 3.33, 24.45], [1.29, 4.11, 24.21], [1.3, 4.12, 21.93], [-0.7, 3.36, 22.21], [-0.83, 3.28, 19.95], [1.19, 4.04, 19.74]], "relaxed_positions_A": [[-4.08, 6.12, 7.21], [-2.04, 4.08, 7.21], [-4.08, 4.08, 9.31], [-2.04, 6.12, 9.25], [-4.08, 6.12, 11.34], [-2.04, 4.08, 11.34], [-4.08, 4.06, 13.37], [-2.03, 6.11, 13.4], [-4.01, 6.04, 15.41], [-2.04, 4.08, 15.5], [-4.47, 4.01, 17.64], [-1.97, 5.86, 17.6], [-4.08, 10.2, 7.21], [-2.04, 8.16, 7.21], [-4.08, 8.16, 9.31], [-2.04, 10.2, 9.25], [-4.08, 10.2, 11.34], [-2.04, 8.16, 11.34], [-4.07, 8.15, 13.36], [-2.05, 10.18, 13.4], [-4.08, 10.2, 15.5], [-2.08, 8.14, 15.48], [-4.02, 7.77, 17.64], [-2.3, 10.13, 17.59], [0.0, 2.04, 7.21], [-6.12, 4.08, 7.21], [4.08, 8.16, 9.31], [-6.12, 6.12, 9.25], [-0.0, 2.04, 11.34], [-6.12, 4.08, 11.34], [4.06, 8.16, 13.37], [-6.12, 6.12, 13.42], [-0.07, 2.11, 15.41], [-6.2, 4.01, 15.41], [-0.06, 0.39, 17.64], [-6.12, 6.12, 17.02], [0.0, 6.12, 7.21], [2.04, 4.08, 7.21], [-0.0, 4.08, 9.31], [2.04, 6.12, 9.25], [-0.0, 6.12, 11.34], [-6.12, 8.16, 11.34], [0.0, 4.09, 13.37], [2.05, 6.13, 13.4], [0.02, 6.08, 15.49], [-6.04, 8.23, 15.41], [0.4, 4.14, 17.64], [2.3, 6.19, 17.58], [0.0, 10.2, 7.21], [2.04, 8.16, 7.21], [-0.0, 8.16, 9.31], [-2.04, 2.04, 9.25], [-0.0, 10.2, 11.34], [2.04, 8.16, 11.34], [-0.0, 8.16, 13.45], [-2.05, 2.05, 13.4], [-4.1, 2.08, 15.48], [2.08, 8.17, 15.48], [-0.0, 8.16, 17.47], [-2.11, 2.3, 17.57], [-2.72, 9.52, 31.09], [-4.76, 8.84, 31.39], [-4.76, 8.84, 29.16], [-2.72, 9.52, 28.94], [-2.73, 9.52, 26.77], [-4.77, 8.84, 26.77], [-4.75, 8.87, 24.65], [-2.71, 9.53, 24.36], [-2.75, 9.52, 22.06], [-4.74, 8.82, 22.35], [-4.97, 8.9, 20.09], [-2.77, 9.5, 19.78], [-5.44, 4.08, 31.09], [-3.4, 11.56, 31.39], [-3.4, 11.56, 29.16], [-5.44, 4.08, 28.94], [-5.45, 4.08, 26.77], [-3.41, 11.56, 26.77], [-3.41, 11.54, 24.64], [-5.44, 4.08, 24.4], [-5.49, 4.08, 22.05], [-3.44, 11.59, 22.35], [-3.21, 11.5, 20.09], [-5.3, 4.09, 19.82], [-4.08, 6.8, 31.09], [-6.12, 6.12, 31.39], [-6.12, 6.13, 29.16], [-4.08, 6.8, 28.94], [-4.09, 6.8, 26.77], [-6.13, 6.12, 26.77], [-6.14, 6.12, 24.64], [-4.09, 6.8, 24.4], [-4.08, 6.76, 22.05], [-6.13, 6.12, 22.34], [-6.13, 6.12, 19.9], [-4.1, 6.96, 19.82], [-0.0, 8.16, 31.09], [-2.04, 7.48, 31.39], [-2.04, 7.48, 29.16], [-0.0, 8.16, 28.94], [-0.01, 8.16, 26.77], [-2.05, 7.48, 26.77], [-2.05, 7.51, 24.65], [-0.0, 8.16, 24.31], [-0.01, 8.16, 22.04], [-2.05, 7.47, 22.3], [-2.01, 7.57, 20.04], [-0.01, 8.16, 19.68], [-2.72, 2.72, 31.09], [-0.68, 10.2, 31.39], [-0.68, 10.2, 29.16], [-2.72, 2.72, 28.94], [-2.73, 2.72, 26.77], [-0.69, 10.2, 26.77], [-0.67, 10.2, 24.65], [-2.73, 2.7, 24.36], [-2.74, 2.74, 22.06], [-0.7, 10.2, 22.3], [-0.6, 10.16, 20.04], [-2.75, 2.76, 19.78], [-1.36, 5.44, 31.09], [-3.4, 4.76, 31.39], [-3.4, 4.77, 29.16], [-1.36, 5.44, 28.94], [-1.37, 5.44, 26.77], [-3.41, 4.76, 26.77], [-3.37, 4.76, 24.65], [-1.37, 5.46, 24.36], [-1.36, 5.42, 22.06], [-3.43, 4.73, 22.35], [-3.35, 4.96, 20.09], [-1.34, 5.4, 19.78], [2.72, 6.8, 31.09], [0.68, 6.12, 31.39], [0.68, 6.13, 29.16], [2.72, 6.8, 28.94], [2.71, 6.8, 26.77], [0.67, 6.12, 26.77], [0.64, 6.11, 24.65], [2.69, 6.8, 24.36], [2.73, 6.81, 22.06], [0.69, 6.12, 22.29], [0.59, 6.16, 20.04], [2.75, 6.83, 19.78], [-0.0, 1.36, 31.09], [2.04, 8.84, 31.39], [2.04, 8.84, 29.16], [-0.0, 1.36, 28.94], [-0.01, 1.36, 26.77], [2.03, 8.84, 26.77], [2.05, 8.82, 24.65], [-0.01, 1.36, 24.39], [-0.01, 1.41, 22.04], [2.04, 8.85, 22.29], [2.0, 8.76, 20.04], [0.01, 1.21, 19.82], [1.36, 4.08, 31.09], [-0.68, 3.4, 31.39], [-0.68, 3.41, 29.16], [1.36, 4.08, 28.94], [1.35, 4.08, 26.77], [-0.69, 3.4, 26.77], [-0.71, 3.4, 24.64], [1.35, 4.08, 24.4], [1.4, 4.09, 22.05], [-0.66, 3.43, 22.35], [-0.75, 3.2, 20.09], [1.2, 4.07, 19.82]], "largest_force_eV_per_A": 0.065}, "run_times": ["structure search with the learned potential PET-MAD and D3 (168 atoms): 206 s on 16 vCPUs (Intel Xeon).", "r²SCAN+rVV10 relaxation of a slab in our DFT code, 5 runs (60 to 168 atoms): 26 to 561 s each on 16 vCPUs (AMD EPYC).", "r²SCAN+rVV10 single point of a slab in our DFT code, 5 runs (60 to 168 atoms): 23 to 333 s each on 16 vCPUs (AMD EPYC, Intel Xeon)."]}